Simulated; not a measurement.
{"formula": "KVCl2F", "space_group": "P4/mmm", "property": "effective masses", "method": {"name": "r²SCAN+U without spin–orbit coupling or phonons, as the bare bands' conductivity masses, averaged over each edge's carriers at 300 K", "program": "The DFT code and BoltzTraP2 26.3.1"}, "notes": ["A carrier's mass is the harmonic mean over directions.", "The distance to the next band is the least at one k-point, among the states within 0.1 eV of the edge.", "The moments are held in their order, which a real crystal may have lost at 300 K. Another order, even of nearly the same energy, can halve or double a heavy mass.", "Values are capped at 50 mₑ. A heavier mass is only rough, and the interpolation's noise can make it far too light.", "These masses can depend strongly on the U, and with the same U two codes differed by a quarter in one of our tests. Real carriers in such a crystal may hop as small polarons, which are left out.", "The remaining notes are on the crystal's structure and ground state.", "In our tests on five chlorides and bromides, the gap in r²SCAN with a U was up to 1.5 eV too narrow. We have tested no fluoride, whose gap may be several eV too narrow.", "r²SCAN+U can choose the wrong magnetic order, or give one to a crystal that really has none."], "caution": "Some of these results are doubtful; see the notes after them.", "values": {"electron_mass_mₑ": 1.6, "electron_masses_by_direction_mₑ": {"in the ab plane": 1.1, "along c": "over 50"}, "electron_density_of_states_mass_mₑ": 4.4, "effective_density_of_conduction_states_at_300_K_per_cm3": 2.3e+20, "distance_to_the_next_conduction_band_of_its_spin_eV": 0.46, "hole_mass_mₑ": 9.0, "hole_masses_by_direction_mₑ": {"in the ab plane": 10, "along c": 7.5}, "hole_density_of_states_mass_mₑ": 18, "effective_density_of_valence_states_at_300_K_per_cm3": 2e+21, "distance_to_the_next_valence_band_of_its_spin_eV": 0.0}, "structure": {"cell": {"a": 5.056, "c": 4.089}, "sites": [["K", "1a", 0, 0, 0], ["V", "1d", 0.5, 0.5, 0.5], ["Cl", "2e", 0, 0.5, 0.5], ["F", "1c", 0.5, 0.5, 0]], "relaxed_in": "r²SCAN+U (U = 1 eV on V)", "starting_structure": "a calculated one from the Alexandria database"}, "ground_state": {"method": "r²SCAN+U", "program": "dft", "energy_above_hull_meV_per_atom": 40, "magnetic_order": "antiferromagnetic"}, "notes_on_the_results": {"notes": ["Electrons: 1.08 mₑ in the ab plane and 160 along c, with a harmonic mean of 1.62. Their density-of-states mass, with all bands and valleys, is 4.37 mₑ. At the edge's own wavevector, the next band of its spin lies 0.53 eV higher. Among the states within 0.1 eV of the edge, that vertical distance falls to about 0.46 eV.", "HSE06 puts a band edge in another valley, so the masses may differ from these.", "The magnetic cell is twice as large as the crystal's primitive cell. That folds the bands, so the next band can be the same one, brought from another wavevector."], "on_the_method": {"known_error": "We have no test on magnets or on bands as narrow as its holes', whose masses depend strongly on the functional and the U, and whose real carriers often hop as small polarons."}}, "run_times": {"this_property": ["r²SCAN+U single point with band energies, 5 runs (10 atoms, 192 k-points, spin-polarised): from 7 s (bands at 36 k-points) to 54 s (bands at 320 k-points) on 16 vCPUs, summing to 2.2 min.", "r²SCAN+U single point with band energies (10 atoms, 192 k-points, bands at 1 k-point, spin-polarised): 22 s on 4 vCPUs (Intel Xeon).", "BoltzTraP2, band interpolation and Boltzmann transport (10 atoms, 10 bands, 441 irreducible k-points): 5 s on 4 vCPUs (AMD EPYC).", "Together these used 37 vCPU-minutes."]}}